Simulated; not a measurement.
{"material": "Au₇In₃ with Bi on 7 of 18 In sites", "family": "alloyed compounds of solder joints and wire bonds", "design": {"compound": "Au7In3", "pad_additive": "none", "pad_percent": 20, "solder_additive": "Bi", "solder_percent": 40}, "formula": "Au42In11Bi7", "started_from": "a measured structure of the plain compound (Journal of the Less Common Metals, 1975; Crystallography Open Database 1510587)", "space_group_of_that_start": "P-3", "method": "r²SCAN, at 0 K, with the cell and atoms relaxed and without spin–orbit coupling", "check_against_measurements": {"summary": "For plain compounds the change of volume passed its check against diffraction, where differences between two missed by 1.6 percentage points (root mean square, 106 crystals), or 2.1 for those of Fe and Co (19). So did an additive's effect on it in alloys without Fe or Co, missing by 0.8 in 10 series. The heat was compared with calorimetry on 52 crystals, and on 11 additions, whose effects it missed by 3.7 kJ for each mole of atoms, against a bar of 2.5, and the energy above rivals is unchecked.", "properties": {"change of volume": {"bar": "missed, with an error in an additive's effect of 1.01 percentage points in alloys with Fe or Co, the only ones that missed, against a bar of 1 and 1.7 for predicting no change", "least_change_taken_as_resolved": "2.2 percentage points"}, "heat of reaction": {"bar": "missed, with an error in a change of 11 kJ for each mole of atoms, against a bar of 8 and 27 for predicting no change", "least_change_taken_as_resolved": "11.1 kJ/mol of atoms"}}}, "warnings": "The compound is in the lowest of the ordered structures that were tried, which isn't always the one that is known, and it may form only when hot or under pressure. Most measured compounds of Cu, Ni, Fe and Co give out more heat than is calculated, so a positive heat needn't mean that one doesn't form. The rivals are the elements and a list of binary compounds, calculated in the same way, with no solid solutions or ternary compounds. Phonons aren't tested.", "volume_change_on_forming_from_the_solid_elements_percent": -5.15, "heat_of_formation_kJ_per_mole_of_atoms": -7.29, "energy_above_its_rivals_kJ_per_mole_of_atoms": 2.82, "rivals_lowest_mixture_by_shares_of_the_atoms": {"Au": 0.089, "Bi": 0.117, "Au10In3": 0.794}, "largest_move_of_an_atom_on_relaxing_angstrom": 0.98, "largest_strain_of_the_cells_shape_percent": 6.1, "passes_the_test_of_stability": false, "test_of_stability": "On relaxing, no atom moves by over 0.6 Å and the cell's shape strains by at most 12%. The crystal also lies at most 5 kJ for each mole of atoms above its rivals, or, if the compound without additives already lies above its own rivals, at most 5 kJ more than that.", "volume_cubic_angstrom_per_atom": 20.291, "density_g_per_cm3": 15.002, "structure_before_relaxing": {"cell_angstrom": [[8.8163, 0.0, 0.0], [0.0, 12.6561, 0.0], [0.0, -6.3281, 10.9605]], "symbols": ["Au", "Au", "Au", "Au", "Au", "Au", "Au", "Au", "Au", "Au", "Au", "Au", "Au", "Au", "Au", "Au", "Au", "Au", "Au", "Au", "Au", "Au", "Au", "Au", "Au", "Au", "Au", "Au", "Au", "Au", "Au", "Au", "Au", "Au", "Au", "Au", "Au", "Au", "Au", "Au", "Au", "Au", "In", "In", "In", "In", "In", "In", "Bi", "Bi", "Bi", "In", "Bi", "In", "In", "Bi", "Bi", "In", "In", "Bi"], "fractional_positions": [[0.0, 0.0, 0.0], [0.5, 0.0, 0.0], [0.175, 0.33333, 0.66667], [0.825, 0.66667, 0.33333], [0.688, 0.33333, 0.66667], [0.312, 0.66667, 0.33333], [0.425, 0.013, 0.233], [0.575, 0.987, 0.767], [0.425, 0.767, 0.78], [0.575, 0.233, 0.22], [0.425, 0.22, 0.987], [0.575, 0.78, 0.013], [0.083, 0.037, 0.244], [0.917, 0.963, 0.756], [0.083, 0.756, 0.793], [0.917, 0.244, 0.207], [0.083, 0.207, 0.963], [0.917, 0.793, 0.037], [0.629, 0.087, 0.445], [0.371, 0.913, 0.555], [0.629, 0.555, 0.642], [0.371, 0.445, 0.358], [0.629, 0.358, 0.913], [0.371, 0.642, 0.087], [0.294, 0.108, 0.471], [0.706, 0.892, 0.529], [0.294, 0.529, 0.637], [0.706, 0.471, 0.363], [0.294, 0.363, 0.892], [0.706, 0.637, 0.108], [0.126, 0.108, 0.686], [0.874, 0.892, 0.314], [0.126, 0.314, 0.422], [0.874, 0.686, 0.578], [0.126, 0.578, 0.892], [0.874, 0.422, 0.108], [0.794, 0.139, 0.704], [0.206, 0.861, 0.296], [0.794, 0.296, 0.435], [0.206, 0.704, 0.565], [0.794, 0.565, 0.861], [0.206, 0.435, 0.139], [0.754, 0.022, 0.186], [0.246, 0.978, 0.814], [0.754, 0.814, 0.836], [0.246, 0.186, 0.164], [0.754, 0.164, 0.978], [0.246, 0.836, 0.022], [0.956, 0.14, 0.498], [0.044, 0.86, 0.502], [0.956, 0.502, 0.642], [0.044, 0.498, 0.358], [0.956, 0.358, 0.86], [0.044, 0.642, 0.14], [0.457, 0.167, 0.694], [0.543, 0.833, 0.306], [0.457, 0.306, 0.473], [0.543, 0.694, 0.527], [0.457, 0.527, 0.833], [0.543, 0.473, 0.167]]}, "structure_after_relaxing": {"cell_angstrom": [[9.0723, -0.1022, 0.2912], [-0.1574, 12.139, -0.2595], [0.4455, -6.289, 11.2023]], "symbols": ["Au", "Au", "Au", "Au", "Au", "Au", "Au", "Au", "Au", "Au", "Au", "Au", "Au", "Au", "Au", "Au", "Au", "Au", "Au", "Au", "Au", "Au", "Au", "Au", "Au", "Au", "Au", "Au", "Au", "Au", "Au", "Au", "Au", "Au", "Au", "Au", "Au", "Au", "Au", "Au", "Au", "Au", "In", "In", "In", "In", "In", "In", "Bi", "Bi", "Bi", "In", "Bi", "In", "In", "Bi", "Bi", "In", "In", "Bi"], "fractional_positions": [[-0.0437, 0.01792, 0.0138], [0.56777, -0.00016, 0.01598], [0.25098, 0.33057, 0.68096], [0.79822, 0.65681, 0.30455], [0.722, 0.32852, 0.67558], [0.30721, 0.68693, 0.36087], [0.40544, 0.0263, 0.22637], [0.60213, 0.98467, 0.76861], [0.46303, 0.79145, 0.8052], [0.5232, 0.25021, 0.2166], [0.43728, 0.19066, 0.98125], [0.55749, 0.76777, 0.02157], [0.07905, 0.01111, 0.20549], [0.9567, 0.96697, 0.77081], [0.11574, 0.79649, 0.81635], [0.83671, 0.25881, 0.20101], [0.11045, 0.21241, 0.97617], [0.86822, 0.81539, 0.05798], [0.68116, 0.07576, 0.47123], [0.39077, 0.91482, 0.57045], [0.63554, 0.5543, 0.64168], [0.28639, 0.43529, 0.3482], [0.63953, 0.34376, 0.90633], [0.32035, 0.62589, 0.05111], [0.35399, 0.07731, 0.46771], [0.69988, 0.86063, 0.52474], [0.30936, 0.56581, 0.69284], [0.67702, 0.48396, 0.38247], [0.32049, 0.34743, 0.90342], [0.71679, 0.60357, 0.06909], [0.16213, 0.10748, 0.69267], [0.89501, 0.89361, 0.31501], [0.04431, 0.28908, 0.3687], [0.85629, 0.68653, 0.57546], [0.09127, 0.61465, 0.89548], [0.89062, 0.41702, 0.09405], [0.81449, 0.1144, 0.69761], [0.21469, 0.85625, 0.27973], [0.74007, 0.29544, 0.44255], [0.17735, 0.66357, 0.55867], [0.78766, 0.5845, 0.84485], [0.19688, 0.47584, 0.15076], [0.72763, 0.04821, 0.22903], [0.27874, 0.98444, 0.80737], [0.77624, 0.81042, 0.83315], [0.22863, 0.182, 0.15395], [0.76324, 0.16923, 0.96346], [0.26757, 0.83529, 0.01463], [1.02068, 0.15053, 0.49713], [0.03557, 0.85626, 0.50632], [0.99428, 0.49559, 0.62816], [-0.00668, 0.50217, 0.33961], [0.98771, 0.35168, 0.84269], [0.01975, 0.65681, 0.1322], [0.49373, 0.16675, 0.69131], [0.53377, 0.82497, 0.29617], [0.42218, 0.31976, 0.47156], [0.48994, 0.68193, 0.54304], [0.48537, 0.5077, 0.82987], [0.52175, 0.47658, 0.17644]]}, "additives_sites": "One ordered arrangement, the lowest that the learned potential PET-MAD found on relaxing candidates. It also gave the starting volume.", "unused_percentage": "Where the design's additive is \"none\", nothing is added, and the percentage beside it has no effect.", "run_times": ["search of arrangements with the learned potential PET-MAD (60 atoms): 545 s on 16 vCPUs (AMD EPYC).", "r²SCAN relaxation of the cell (60 atoms): 4,874 s on 16 vCPUs (AMD EPYC).", "r²SCAN relaxation of the cell, 2 runs (60 atoms): 4,895 to 5,074 s each on 60 vCPUs (AMD EPYC).", "r²SCAN bands in the DFT code (60 atoms): 374 s on 60 vCPUs (AMD EPYC)."]}